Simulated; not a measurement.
{"formula": "LiMgPO4", "space_group": "Pnma", "property": "the electronic and static permittivities, Born charges and optical vibrations at Γ", "method": {"name": "the dielectric response, starting from the crystal as relaxed in HSE06+D3", "program": "our DFT code", "run_in": "HSE06+D3", "as_run": ["Our DFT code calculated the response to a field and the vibrations at Γ by perturbation theory in HSE06+D3, for the relaxed crystal. The force constants come from a coarser k-mesh than usual, and are corrected by the change that r²SCAN shows between the two."], "by_quantity": ["birefringence: HSE06+D3, of the electrons alone, at long wavelengths; in size", "refractive index: HSE06+D3, of the electrons alone, at long wavelengths"], "in_general": "Perturbation theory gives the electronic permittivity and, except in most magnets, the Born charges. Where it can't take the ground state's functional, another stands in. Harmonic vibrations give the ions' part. Against measurements, r²SCAN's electronic permittivity was typically 5% off (HSE06's 2%), at worst 31% high or 66% low, and the top frequency 3%. Across 120 crystals, r²SCAN's static permittivity was typically 4% off below 20, and 21% above. Our DFT code gives the electrons' response and force constants. A repeat uses VASP. Our own scripts take slopes where runs give only forces or Berry phases, impose symmetry and sum rules, find the modes, and apply Gonze and Lee's formulas."}, "notes": ["Our DFT code calculated the response to a field and the vibrations at Γ by perturbation theory in HSE06+D3, for the relaxed crystal. The force constants come from a coarser k-mesh than usual, and are corrected by the change that r²SCAN shows between the two."], "structure": {"cell": {"a": 10.012, "b": 5.828, "c": 4.63}, "sites": [["Li", "4a", 0, 0, 0], ["Mg", "4c", 0.2231, 0.25, 0.4807], ["P", "4c", 0.4065, 0.25, 0.9148], ["O", "4c", 0.0492, 0.25, 0.7047], ["O", "4c", 0.4008, 0.25, 0.2423], ["O", "8d", 0.1653, 0.542, 0.2768]], "relaxed_in": "HSE06+D3", "starting_structure": "a measured one from the Crystallography Open Database"}, "values": {"electronic_permittivity": 2.56, "static_permittivity": 6.9, "refractive_index": 1.599, "birefringence": 0.02, "lowest_optical_vibration_at_Γ_in_cm⁻¹": 125, "highest_vibration_at_Γ_without_the_longitudinal_shift_in_cm⁻¹": 1184, "highest_vibration_at_Γ_with_the_longitudinal_shift_in_cm⁻¹": 1225}, "notes_on_the_results": {"notes": ["Electronic permittivity ε∞, with the ions held: 2.53 along a, 2.54 along b and 2.60 along c, with a mean of 2.56. Well below the gap and above the vibrations, the mean gives a refractive index of 1.599, and the birefringence is 0.020.", "Born charges in e, as means over directions: Li +1.08 (principal values +0.79, +1.15 and +1.31), Mg +2.15, P +3.25, O1 −1.60 (principal values −2.14, −1.34 and −1.31), O2 −1.62 (principal values −2.36, −1.26 and −1.24), O3 −1.64 (principal values −2.21, −1.48 and −1.23).", "Static permittivity, with the ions free and the cell held: 6.73 along a, 6.95 along b and 6.95 along c, with a mean of 6.88. Of the 4.32 that the ions add to the mean, 0.43 comes from the vibration at 407 cm⁻¹ (kinetic energy 57% Mg, 26% O and 17% Li), 0.37 from that at 403 cm⁻¹ (38% Mg, 32% O and 30% Li) and 0.36 from that at 216 cm⁻¹ (93% Li). The polar vibrations' mean frequency, weighted by what each adds and taken over inverse squares, is 333 cm⁻¹.", "Optical vibrations at Γ, without the longitudinal shift, run from 125 to 1184 cm⁻¹, and number 81. The lowest one's kinetic energy is 50% O, 28% P and 13% Li, and the highest one's 56% O and 42% P. With the field that a long polar wave brings, the highest frequency in any direction is 1225 cm⁻¹."]}, "run_times": {"this_calculation": ["Our DFT code, HSE06+D3 DFPT Γ-point phonons with their ground state (28 atoms, 18 k-points): 7.2 min on 16 vCPUs (Intel Xeon).", "Our DFT code, r²SCAN DFPT Γ-point phonons with their ground state, 2 runs (28 atoms): 32 s (36 k-points) and 38 s (18 k-points) on 16 vCPUs.", "Our DFT code, HSE06 single point (28 atoms, 12 k-points): 10 s on 16 vCPUs (AMD EPYC).", "Our DFT code, HSE06 DFPT permittivity and Born charges with their ground state (28 atoms, 12 k-points): 3.5 min on 16 vCPUs (AMD EPYC).", "Together these used 3.2 vCPU-hours."]}}